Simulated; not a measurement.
{"material": "amorphous Si₆₅Al₁₃Y₁₃B₉ oxide", "family": "silicate glasses and oxynitrides", "design": {"base": "Si", "second": "B", "second_percent": 9, "third": "Al", "third_percent": 13, "fourth": "Y", "fourth_percent": 13, "nitrogen": 0}, "nominal_atomic_percent": {"Al": 4.6, "B": 3.19, "O": 64.6, "Si": 23.01, "Y": 4.6}, "method": "One cell of this glass, which learned potentials quenched from the melt and DFT then relaxed. One cell's values scatter about the glass's. Springs kept the hot anions from pairing. So fast a quench leaves more disorder than a real glass has, and the composition may really crystallise or unmix. VASP then calculated the cells in r²SCAN+rVV10 at one k-point, without spin. A cell counts as relaxed if no force is over 0.15 eV/Å. A learned potential proposes how the ions follow a strain or a field, and directions in which it slides are pinned. That can leave one cell's modulus a fifth too high. The moduli are Voigt's averages, an upper bound. Neighbours are counted within 1.32 times the cation's usual distance to its three nearest anions, and their means are over the cations. The mean bond length averages each kind of bond's median. The formation energy is from the elements' crystals and molecules, whose runs had their own cutoff and k-meshes, with no correction. The electrons' responses are plain r²SCAN's. The spectrum is of independent electrons on a finer mesh, with the empty bands raised by HSE06's shift. Tauc's line is fitted where α is 30,000 to 200,000 per cm, and no gap is given where it ends well below the cells' lowest transitions. The index is at 633 nm, from ε∞ in a finite field, with that spectrum's dispersion.", "check_against_measurements": {"summary": "Against measurements on dense films and bulk glasses of oxides and oxynitrides, this method's mean error, and its root-mean-square error in a change, were: density 1% low and 5% (45 cases); Young's modulus 18% low and 21% (29 cases); index 1% high and 3% (34 cases); dielectric constant κ 3% low and 37% (76 cases); Tauc gap 13% low and 23% (31 cases, and 1 with no value). Over amorphous materials of all sorts, they were 1% high and 2% for 50 bond lengths, and 1% high and 13% for 53 coordination numbers. No formation energy or thermal conductivity was compared.", "properties": {"density": {"bar": "met", "least_change_taken_as_resolved": "12%"}, "Young's modulus": {"bar": "missed, with an error in a change of 21% (23% among films), against a bar of 11% and 64% for predicting no change", "least_change_taken_as_resolved": "26%"}, "refractive index": {"bar": "missed, with an error in a change of 4.1% among films, against a bar of 3.5% and 19% for predicting no change", "least_change_taken_as_resolved": "7%"}, "dielectric constant κ": {"bar": "missed, with an error in a change of 37% (45% among films), against a bar of 15% and 90% for predicting no change", "least_change_taken_as_resolved": "57%"}, "Tauc gap": {"bar": "missed, with an error in a change of 23%, against a bar of 9% and 39% for predicting no change", "least_change_taken_as_resolved": "26%"}, "mean bond length": {"bar": "missed, with an error in a change of 2.7% among films, against a bar of 2% and 22% for predicting no change", "least_change_taken_as_resolved": "4%"}, "mean coordination number": {"bar": "missed, with an error in a change of 13% (15% among films), against a bar of 10% and 69% for predicting no change", "least_change_taken_as_resolved": "17%"}}}, "atoms_in_the_cell": {"Al": 5, "B": 4, "O": 67, "Si": 23, "Y": 5}, "density_g_per_cm3": 2.631, "youngs_modulus_gpa": 61.297, "mean_coordination": 4.162, "mean_bond_length_angstrom": 1.761, "formation_energy_ev_per_atom": -3.052, "bulk_modulus_gpa": 41.557, "shear_modulus_gpa": 24.437, "failures": [], "structure_from_the_learned_potential": {"cubic_cell_side_angstrom": 11.413, "positions_angstrom": {"Al": [[8.304, 6.747, 4.402], [1.216, 9.113, 6.991], [10.78, 9.39, 11.3], [5.476, 7.907, 1.677], [4.057, 1.273, 4.72]], "B": [[9.289, 1.153, 2.195], [6.377, 4.234, 0.466], [1.098, 7.894, 9.676], [6.445, 5.961, 6.338]], "O": [[5.508, 6.593, 2.775], [9.17, 3.314, 10.592], [3.202, 2.79, 4.325], [8.707, 9.189, 9.026], [3.316, 10.72, 1.06], [4.144, 5.28, 9.615], [7.2, 10.824, 10.868], [0.798, 4.17, 0.931], [2.144, 1.394, 8.502], [5.795, 1.306, 4.871], [11.039, 9.631, 7.615], [7.539, 10.707, 4.879], [9.852, 7.228, 7.713], [5.209, 9.446, 2.432], [4.375, 0.018, 8.419], [0.982, 8.338, 5.48], [10.134, 10.174, 4.346], [1.745, 1.792, 1.404], [0.432, 5.827, 6.738], [9.962, 6.759, 5.068], [9.746, 10.695, 10.808], [1.372, 4.476, 3.465], [1.754, 7.486, 10.794], [0.719, 1.89, 3.808], [6.932, 0.514, 7.108], [0.802, 2.382, 10.511], [4.384, 2.743, 8.803], [7.839, 5.488, 3.216], [2.884, 5.048, 6.859], [5.559, 4.456, 4.303], [1.873, 8.597, 1.793], [3.147, 3.339, 11.139], [8.634, 0.464, 8.922], [7.501, 5.006, 0.173], [9.049, 1.007, 3.499], [1.077, 3.85, 8.378], [1.024, 10.951, 2.544], [5.752, 3.571, 10.871], [10.889, 1.648, 8.565], [10.594, 1.286, 1.679], [11.158, 6.24, 2.343], [3.816, 0.144, 3.436], [9.355, 0.654, 6.154], [7.248, 7.917, 1.12], [9.67, 5.928, 10.807], [5.072, 10.449, 6.065], [8.327, 1.215, 1.163], [4.146, 7.698, 0.541], [3.81, 1.757, 6.491], [11.119, 8.324, 9.855], [8.724, 8.021, 3.239], [0.855, 10.228, 0.071], [8.326, 2.66, 7.608], [2.324, 6.096, 1.613], [7.275, 6.826, 5.755], [7.986, 4.973, 8.907], [1.618, 7.908, 8.439], [9.8, 8.585, 1.108], [2.612, 10.116, 6.991], [1.071, 3.406, 5.823], [5.173, 6.132, 6.688], [5.714, 0.386, 1.463], [6.871, 4.602, 6.63], [9.484, 4.813, 6.733], [4.59, 8.755, 8.143], [5.977, 4.175, 1.746], [7.92, 10.351, 1.985]], "Si": [[2.605, 7.455, 0.804], [6.314, 0.012, 5.688], [10.302, 6.188, 6.552], [1.709, 2.986, 0.305], [8.409, 1.08, 7.397], [1.839, 10.178, 1.336], [9.069, 11.279, 4.731], [8.645, 4.787, 10.364], [0.678, 1.119, 2.415], [4.335, 3.786, 10.092], [1.63, 3.142, 4.336], [7.19, 0.009, 0.998], [8.437, 10.562, 9.844], [1.022, 5.28, 2.112], [3.699, 1.431, 8.075], [6.173, 5.169, 3.043], [1.374, 4.537, 6.938], [8.337, 8.83, 1.885], [8.194, 4.237, 7.49], [4.527, 10.868, 2.178], [4.17, 10.109, 7.43], [0.876, 2.31, 8.828], [10.137, 8.625, 8.429]], "Y": [[11.201, 8.374, 3.872], [3.755, 6.801, 8.183], [10.12, 1.53, 10.582], [9.145, 6.218, 1.401], [4.652, 3.936, 6.074]]}}, "structure_relaxed_by_dft": {"cubic_cell_side_angstrom": 11.389, "positions_angstrom": {"Al": [[8.286, 6.748, 4.397], [1.206, 9.101, 6.976], [10.755, 9.363, 11.279], [5.472, 7.9, 1.645], [4.069, 1.288, 4.688]], "B": [[9.267, 1.16, 2.187], [6.377, 4.204, 0.478], [1.076, 7.864, 9.655], [6.425, 5.963, 6.342]], "O": [[5.5, 6.584, 2.738], [9.17, 3.303, 10.562], [3.192, 2.794, 4.313], [8.66, 9.15, 9.005], [3.309, 10.71, 1.039], [4.17, 5.274, 9.617], [7.157, 10.804, 10.849], [0.8, 4.159, 0.922], [2.149, 1.424, 8.462], [5.805, 1.29, 4.835], [11.003, 9.608, 7.601], [7.54, 10.662, 4.868], [9.817, 7.201, 7.697], [5.2, 9.436, 2.399], [4.373, 0.019, 8.411], [0.987, 8.329, 5.461], [10.132, 10.17, 4.301], [1.755, 1.788, 1.413], [0.428, 5.82, 6.717], [9.943, 6.757, 5.047], [9.697, 10.647, 10.794], [1.342, 4.464, 3.469], [1.727, 7.44, 10.77], [0.71, 1.873, 3.814], [6.923, 0.516, 7.083], [0.799, 2.346, 10.491], [4.398, 2.75, 8.763], [7.821, 5.483, 3.217], [2.872, 5.025, 6.897], [5.549, 4.466, 4.317], [1.869, 8.575, 1.769], [3.146, 3.316, 11.099], [8.608, 0.446, 8.904], [7.5, 4.98, 0.185], [9.019, 1.021, 3.492], [1.021, 3.851, 8.384], [1.025, 10.916, 2.531], [5.761, 3.533, 10.854], [10.857, 1.612, 8.543], [10.576, 1.28, 1.674], [11.141, 6.238, 2.33], [3.795, 0.144, 3.43], [9.349, 0.653, 6.137], [7.236, 7.919, 1.094], [9.67, 5.924, 10.797], [5.072, 10.415, 6.059], [8.307, 1.234, 1.151], [4.14, 7.687, 0.512], [3.831, 1.745, 6.462], [11.077, 8.302, 9.833], [8.684, 8.017, 3.238], [0.848, 10.217, 0.049], [8.311, 2.653, 7.61], [2.336, 6.073, 1.615], [7.264, 6.816, 5.753], [7.988, 4.977, 8.893], [1.602, 7.894, 8.417], [9.793, 8.572, 1.126], [2.606, 10.099, 6.987], [1.075, 3.39, 5.833], [5.148, 6.142, 6.683], [5.695, 0.419, 1.47], [6.834, 4.599, 6.652], [9.454, 4.796, 6.692], [4.587, 8.738, 8.147], [5.963, 4.151, 1.757], [7.909, 10.347, 1.978]], "Si": [[2.602, 7.427, 0.79], [6.312, 11.388, 5.666], [10.273, 6.175, 6.526], [1.71, 2.968, 0.298], [8.403, 1.075, 7.384], [1.836, 10.157, 1.313], [9.061, 11.261, 4.709], [8.647, 4.779, 10.35], [0.68, 1.109, 2.414], [4.35, 3.768, 10.073], [1.616, 3.131, 4.336], [7.167, 0.027, 0.997], [8.389, 10.523, 9.824], [1.024, 5.265, 2.106], [3.706, 1.432, 8.048], [6.157, 5.162, 3.041], [1.355, 4.529, 6.948], [8.32, 8.824, 1.881], [8.177, 4.227, 7.48], [4.514, 10.86, 2.165], [4.164, 10.088, 7.42], [0.858, 2.296, 8.809], [10.097, 8.599, 8.413]], "Y": [[11.196, 8.37, 3.844], [3.75, 6.792, 8.191], [10.089, 1.5, 10.569], [9.127, 6.21, 1.412], [4.63, 3.938, 6.086]]}}, "run_times": ["melt and quench on the learned potential PET-MAD-S 1.6 (with VASP's single points, to correct its pressure), 6 runs (96 to 104 atoms): 5,121 to 7,054 s each on 4 vCPUs (AMD EPYC).", "r²SCAN+rVV10 relaxation in VASP, 6 runs (96 to 104 atoms): 228 to 559 s each on 16 vCPUs (AMD EPYC, Intel Xeon).", "r²SCAN response to a field in VASP, 4 runs (96 to 99 atoms): 1,612 to 2,522 s each on 16 vCPUs (AMD EPYC).", "r²SCAN response to a field in VASP (again, by damped steps, as the Born charges had missed their sum rule), 2 runs (99 atoms): 999 to 2,703 s each on 16 vCPUs (AMD EPYC, Intel Xeon).", "r²SCAN+rVV10 force constants in VASP, 4 runs (96 to 99 atoms): 440 to 661 s each on 16 vCPUs (AMD EPYC, Intel Xeon).", "r²SCAN+rVV10 elastic constants in VASP, 6 runs (96 to 104 atoms): 735 to 1,095 s each on 16 vCPUs (AMD EPYC, Intel Xeon).", "HSE06 levels in VASP, 4 runs (96 to 99 atoms): 130 to 256 s each on 16 vCPUs (AMD EPYC, Intel Xeon).", "r²SCAN optical spectrum in VASP, 4 runs (96 to 99 atoms): 366 to 680 s each on 16 vCPUs (AMD EPYC, Intel Xeon)."]}